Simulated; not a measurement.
{"formula": "TiNbPdZn", "space_group": "P4mm", "property": "relaxed structure and formation energy", "method": {"name": "r²SCAN", "program": "dft", "known_error": "On alloys and other crystals with few anions or none in our tests, it missed measured formation enthalpies by 0.05 eV per atom and volumes by 1.5% on average. Its competing phases and elements may have used any of our builds. Put on one zero, their energies agreed within 0.13 meV per atom in nine of ten, but about one magnetic run in fifty ended in another state."}, "notes": ["A learned potential took the relaxation's first steps, and DFT finished it. No distortion of lower symmetry was looked for, except any that an order of spins or orbitals brings, so the crystal may be unstable against one.", "The hull is built from a list of measured and predicted phases of these elements, in the same method. Most of those were relaxed by a learned potential and then loosely by DFT, which in a few left the potential's cell as it was.", "In our tests the cohesive energies of 22 transition metals missed by 0.4 eV per atom on average, and a compound carries its elements' errors in proportion.", "The states at the Fermi level are averaged over about 0.1 eV.", "Our list of phases has no other structure of this formula, so none was compared."], "caution": "Some of these results are doubtful; see the notes after them.", "structure": {"cell": {"a": 2.821, "c": 7.947}, "sites": [["Ti", "1a", 0, 0, 0], ["Nb", "1b", 0.5, 0.5, 0.2797], ["Pd", "1b", 0.5, 0.5, 0.7602], ["Zn", "1a", 0, 0, 0.5404]], "relaxed_in": "r²SCAN", "before_relaxation": {"source": "a calculated one from the Alexandria database", "space_group": "P4mm", "cell": {"a": 2.84, "c": 7.995}, "sites": [["Ti", "1a", 0, 0, 0], ["Nb", "1b", 0.5, 0.5, 0.2724], ["Pd", "1b", 0.5, 0.5, 0.7616], ["Zn", "1a", 0, 0, 0.5368]]}}, "values": {"formation_energy_eV_per_atom": -0.312, "energy_above_hull_meV_per_atom": 81, "cohesive_energy_eV_per_atom": 4.48, "band_gap_eV": 0.0, "states_at_fermi_level_per_eV_per_atom": 0.75, "unenhanced_sommerfeld_coefficient_mJ_per_K2_per_mol_of_atoms": 1.78, "density_g_per_cm3": 8.21, "volume_Å3_per_atom": 15.81, "magnetic_order": "ferromagnetic", "kind_of_order_is_decided_in_this_method": false, "net_moment_μB_per_formula_unit": 0.53, "dimensions_of_bonding": 3, "is_polar": true, "nearest_neighbours_Å": {"Pd–Zn": 2.65, "Ti–Pd": 2.76, "Nb–Nb": 2.82}, "neighbours": {"Ti": "4 Pd at 2.76 Å, 4 Ti at 2.82 Å and 4 Nb at 2.99 Å [cuboctahedron]", "Nb": "4 Nb at 2.82 Å, 4 Zn at 2.88 Å and 4 Ti at 2.99 Å [cuboctahedron]", "Pd": "4 Zn at 2.65 Å, 4 Ti at 2.76 Å and 4 Pd at 2.82 Å [cuboctahedron]", "Zn": "4 Pd at 2.65 Å, 4 Zn at 2.82 Å and 4 Nb at 2.88 Å [cuboctahedron]"}, "shortest_distances_of_other_pairs_Å": {"Ti–Zn": 3.65, "Nb–Pd": 3.82}, "lowest_mixture_of_other_formulas": [{"formula": "TiPdZn", "space_group": "P6_3/mmc", "share_of_atoms": 0.75, "formation_energy_eV_per_atom": -0.524, "structure_is_by_analogy": true}, {"formula": "Nb", "share_of_atoms": 0.25}], "energy_above_that_mixture_meV_per_atom": 81}, "notes_on_the_results": {"notes": ["The formation energy is relative to ω-Ti (lower in r²SCAN than its usual form), bcc Nb, fcc Pd (ferromagnetic in r²SCAN, unlike the real metal; the moments lower that metal by about 10 meV per Pd atom) and hcp Zn.", "The magnetic order is undecided, since the lowest states are too close to rank with confidence. DFT often gives a metal weak moments that the real one lacks, so this one's may not be real."]}, "run_times": {"relaxation_and_ground_state": ["The learned potential PET-MAD, first guess at the structure, which DFT may not use (4 atoms): 21 s on 4 vCPUs (AMD EPYC).", "r²SCAN single point, 14 runs: from 9 s (4 atoms, 486 k-points, light settings) to 35 s (8 atoms, 400 k-points, spin-polarised, light settings) on 4 vCPUs, summing to 3.6 min.", "r²SCAN single point, 6 runs (spin-polarised): from 29 s (16 atoms, 192 k-points, light settings) to 79 s (16 atoms, 864 k-points) on 16 vCPUs, summing to 4.2 min.", "r²SCAN relaxation (4 atoms, 588 k-points, spin-polarised, 6 steps): 21 s on 4 vCPUs (AMD EPYC).", "r²SCAN relaxation, 5 runs (spin-polarised): from 22 s (8 atoms, 300 k-points, 6 steps) to 41 s (16 atoms, 168 k-points, 5 steps) on 16 vCPUs, summing to 2.6 min.", "r²SCAN single point with band energies (4 atoms, 3,456 k-points, bands at 313 k-points, spin-polarised): 17 s on 16 vCPUs (AMD EPYC).", "Together these used 2.2 vCPU-hours."]}}